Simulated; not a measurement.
{"formula": "SrCuSn2", "space_group": "Cmcm", "property": "optical response and colour of a metal", "method": {"name": "r²SCAN", "program": "dft", "known_error": "In our tests on 21 metals, its reflectance near 633 nm missed the measured one by 4 percentage points in the median, but by 19 to 28 in copper, TiN and AuAl₂, and in an earlier test by 38 in VN."}, "notes": ["The spectrum is that of independent particles, without local fields or spin–orbit coupling. The free electrons' damping isn't calculated, but taken as 0.1 eV. The transitions between bands are smeared by 0.1 eV, and their lifetimes, which would smooth peaks and dips, are left out.", "A reflectance is a flat surface's at normal incidence, and the colour is that of its mirror reflection in daylight. They and ε are means over polarisations. The film is free-standing and has that mean ε, and the sunlight is AM1.5G. The sphere is far smaller than the wavelength, and a value for a range is a mean over photon energy. The dip is the lowest clear local minimum from 390 to 750 nm, and its place is only rough.", "r²SCAN puts the filled d bands of Cu too high, so any transitions from them begin too low, in a true metal by some tenths of an eV.", "The lowest plasmon is taken as the first energy at which ε₁ rises through zero with an ε₂ under 2, or under 5 if that zero is sharp. The strongest peak of energy loss can lie far higher. Over 8 eV ε₁ often grazes zero, so the plasmon can be many eV wide, and another zero could have counted. Its energy hasn't been tested against measurement."], "values": {"unscreened_plasma_energy_of_free_electrons_eV": 4.71, "least_unscreened_plasma_energy_over_polarisations_eV": 2.45, "polarisation_of_plasmon_and_onset": "along a", "lowest_plasmon_eV": 12.06, "interband_onset_eV": null, "reflectance_percent": {"450 nm": 45, "550 nm": 50, "633 nm": 49, "650 nm": 49}, "permittivity_at_633_nm": {"ε1": 2.0, "ε2": 16}, "dip_in_reflectance": {"wavelength_nm": 450, "reflectance_percent": 45}, "interband_ε2": {"0.5 eV": 28, "0.75 eV": 19, "1 eV": 14, "1.25 eV": 20, "1.5 eV": 14, "2 eV": 16, "3 eV": 15, "5 eV": 6.0}, "colour_CIELAB": {"L*": 76, "a*": -1, "b*": 3, "C*": 4}, "sunlight_absorbed_by_an_opaque_piece_percent": 45, "daylight_through_a_10_nm_film_percent": 29, "width_of_hyperbolic_range_eV": 0.0, "absorption_of_a_small_sphere_in_water_um2_per_um3": {"400 to 700 nm": 17, "700 to 1350 nm": 7.3}, "mean_interband_ε2_from_800_to_2500_nm": 18}, "structure": {"cell": {"a": 4.619, "b": 19.368, "c": 4.556}, "sites": [["Sr", "4c", 0, 0.1082, 0.25], ["Cu", "4c", 0, 0.3241, 0.25], ["Sn", "4c", 0, 0.4567, 0.25], ["Sn", "4c", 0, 0.75, 0.25]], "relaxed_in": "r²SCAN", "starting_structure": "a measured one from the Crystallography Open Database"}, "ground_state": {"method": "r²SCAN", "program": "dft", "energy_above_hull_meV_per_atom": 0, "magnetic_order": "none"}, "notes_on_the_results": {"notes": ["The free electrons' plasma energy is 4.71 eV (5.6 along a, 2.5 along b and 5.5 along c). The plasmon is given for light polarised along a, where the crystal conducts best. That polarisation's ε₁ first rises through zero at 2.63 eV, but with an ε₂ of 7.7 that is too damped to count as a plasmon. The lowest zero that is sharp, or has little loss, is the plasmon at 12.06 eV.", "Up to 8 eV, the mean ε₂ of the transitions between bands has a local peak of 21 at 1.3 eV. For light polarised along a, the ε₂ of the transitions between bands is already over 1 at 0.3 eV, the lowest energy that is looked at, so no onset is given. A clear window, in which it stays under 1 just above the plasmon, is looked for only where the plasmon lies under 5 eV.", "At 633 nm, by axis, ε is −1.3 + 12i along a, 7.3 + 18i along b and 0.01 + 18i along c. Depending on the polarisation, it reflects 47% along a, 48% along b and 52% along c, a contrast of 5 points.", "The absorption of a small sphere of it in water has no strong, clear peak between 0.5 and 5 eV, but rises to 88 μm² per μm³ by 5 eV. The sphere's plasmon needs ε₁ near −3.5 and a small ε₂.", "From 0.94 eV to 3.61 eV, ε₁ is negative for one polarisation and positive for another, and that is the widest of several such stretches. But to count as hyperbolic it has to be larger in size than ε₂ in both, and no such range is 0.05 eV wide. Within that stretch it comes nearest at 1.56 eV, where ε is −9.5 + 13i along a, 10 + 15i along b and −2.3 + 15i along c."]}, "run_times": {"this_property": ["r²SCAN single point with independent-particle optics (8 atoms, 320 k-points, 67 empty bands): 12 min on 4 vCPUs (AMD EPYC)."]}}